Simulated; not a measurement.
{"formula": "SmIr2B2", "space_group": "Fddd", "property": "Raman spectrum", "method": {"name": "harmonic modes at Γ, from force constants by perturbation theory in r²SCAN", "program": "Our DFT code, with our own scripts for the modes and their symmetries", "known_error": "In our tests on 8 metals, half of 23 measured Raman lines were met within 2.1%, but three were 13 to 15% off."}, "notes": ["Only a few kinds of bond are examined in naming a mode's motion, so it may also stretch others.", "The lines' areas aren't calculated.", "The k-points can move a metal's low modes far: in our tests a denser mesh raised one by half in one metal, and made a large imaginary one real in another.", "Wavevectors q are in the reciprocal axes of the conventional cell.", "Our tests of these vibrations against measurement had no crystal with a partly filled 4f shell in the core.", "The values leave out spin–orbit coupling.", "The remaining notes are on the crystal's structure and ground state.", "Sm is calculated as trivalent, with its 4f electrons held in the core, so their moment and levels are left out. Its PAW file is pslibrary's, regenerated with an added f projector that was set by agreement with VASP.", "The ground state's values with spin–orbit coupling are our DFT code's without it, plus the changes that VASP finds in r²SCAN, since our DFT code can't add it with our PAW files that hold 4f electrons in the core."], "caution": "Some of these results are doubtful; see the notes after them.", "structure": {"origin_choice": 2, "cell": {"a": 5.98, "b": 9.329, "c": 10.621}, "sites": [["Sm", "8a", 0.125, 0.125, 0.125], ["Ir", "16g", 0.125, 0.125, 0.4954], ["B", "16f", 0.125, 0.445, 0.125]], "relaxed_in": "r²SCAN", "starting_structure": "a calculated one from the Materials Project"}, "values": {"lines_allowed_by_symmetry": 15, "strongest_line_cm-1": null, "strongest_line_percent_of_area": null, "strongest_line_efficiency_1e-9_per_cm_per_sr": null, "total_efficiency_1e-9_per_cm_per_sr": null, "lines": [{"frequency_cm-1": 90, "symmetry": "B1g", "kinetic_energy_and_motion": "Sm 89%"}, {"frequency_cm-1": 103, "symmetry": "B3g", "kinetic_energy_and_motion": "Sm 90%"}, {"frequency_cm-1": 113, "symmetry": "B3g", "kinetic_energy_and_motion": "Ir 92%"}, {"frequency_cm-1": 118, "symmetry": "B2g", "kinetic_energy_and_motion": "Sm 88%"}, {"frequency_cm-1": 123, "symmetry": "B1g", "kinetic_energy_and_motion": "Ir 89%"}, {"frequency_cm-1": 142, "symmetry": "B2g", "kinetic_energy_and_motion": "Ir 87%"}, {"frequency_cm-1": 184, "symmetry": "Ag", "kinetic_energy_and_motion": "Ir 99%"}, {"frequency_cm-1": 193, "symmetry": "B3g", "kinetic_energy_and_motion": "Ir 94%"}, {"frequency_cm-1": 221, "symmetry": "B2g", "kinetic_energy_and_motion": "Ir 99%"}, {"frequency_cm-1": 303, "symmetry": "B3g", "kinetic_energy_and_motion": "B 98%"}, {"frequency_cm-1": 308, "symmetry": "B1g", "kinetic_energy_and_motion": "B 98%"}, {"frequency_cm-1": 474, "symmetry": "B2g", "kinetic_energy_and_motion": "B 98%; stretches Ir–B"}, {"frequency_cm-1": 534, "symmetry": "Ag", "kinetic_energy_and_motion": "B 99%; stretches Ir–B"}, {"frequency_cm-1": 735, "symmetry": "B3g", "kinetic_energy_and_motion": "B 98%; stretches Ir–B"}, {"frequency_cm-1": 826, "symmetry": "B1g", "kinetic_energy_and_motion": "B 100%; stretches Ir–B"}], "optical_modes_by_where_symmetry_allows_them": {"Raman": "2Ag + 4B1g + 4B2g + 5B3g", "infrared": "3B1u + 3B2u + 4B3u", "neither Raman nor infrared": "2Au"}}, "ground_state": {"method": "r²SCAN", "program": "our DFT code", "energy_above_hull_meV_per_atom": 0, "magnetic_order_without_4f_moments": "none"}, "notes_on_the_results": {"notes": ["In r²SCAN the crystal has no gap, so any laser would be in resonance.", "Its harmonic spectrum, by frozen waves, has a mode of 31i cm⁻¹ at q = (2/3, 0, 0), so the crystal may distort at 0 K, and all of this is for the undistorted structure."]}, "run_times": {"this_property": ["Our DFT code, r²SCAN DFPT Γ-point phonons with their ground state (10 atoms, 9×9×9 k-mesh): 18 min on 16 vCPUs (Intel Xeon)."]}}